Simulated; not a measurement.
{"formula": "Zr2ON2", "space_group": "Cc", "property": "electric field gradients and quadrupole couplings", "method": {"name": "r²SCAN", "program": "dft", "known_error": "In our tests on 74 crystals, 83 quadrupole couplings of various elements lay typically 10% from the measured ones, and within 25% four times in five, though small ones can be far off."}, "notes": ["The gradients are for atoms at rest. Vzz is the tensor's principal value of largest size. A coupling is the size of eQVzz/h, for the isotope's tabulated quadrupole moment Q (Stone, IAEA, INDC(NDS)-0833, 2021). A site's number counts its element's sites in the structure's order.", "The remaining notes are on the crystal's structure and ground state.", "The gap in r²SCAN is typically 20 to 30% too narrow, by our tests."], "caution": "Some of these results are doubtful; see the notes after them.", "structure": {"cell": {"a": 9.452, "b": 5.573, "c": 5.867, "beta": 123.4}, "sites": [["Zr", "4a", 0, 0.2325, 0], ["Zr", "4a", 0.2101, 0.2613, 0.6497], ["O", "4a", 0.4452, 0.0958, 0.8382], ["N", "4a", 0.0924, 0.047, 0.8098], ["N", "4a", 0.2431, 0.3999, 0.3275]], "relaxed_in": "r²SCAN", "starting_structure": "a calculated one from the Materials Project"}, "values": {"sites": {"Zr1": {"Vzz_1e21_V_per_m2": 6.52, "asymmetry": 0.22, "isotope": "91Zr", "quadrupole_coupling_size_MHz": 27.7, "highest_NQR_line_MHz": 8.24}, "Zr2": {"Vzz_1e21_V_per_m2": 7.29, "asymmetry": 0.4, "isotope": "91Zr", "quadrupole_coupling_size_MHz": 31.0, "highest_NQR_line_MHz": 9.04}, "O": {"Vzz_1e21_V_per_m2": -2.1, "asymmetry": 0.5, "isotope": "17O", "quadrupole_coupling_size_MHz": 1.3, "highest_NQR_line_MHz": 0.374}, "N1": {"Vzz_1e21_V_per_m2": -1.64, "asymmetry": 1.0, "isotope": "14N", "quadrupole_coupling_size_MHz": 0.809, "highest_NQR_line_MHz": 0.808}, "N2": {"Vzz_1e21_V_per_m2": -0.9, "asymmetry": 0.78, "Vzz_axis": "at 35° to its shortest bond (to Zr)", "isotope": "14N", "quadrupole_coupling_size_MHz": 0.444, "highest_NQR_line_MHz": 0.42}}}, "ground_state": {"method": "r²SCAN", "program": "dft", "energy_above_hull_meV_per_atom": 84, "magnetic_order": "none"}, "notes_on_the_results": {"notes": ["By Löwdin's projections, N1's p orbital along the axis of Vzz holds 1.44 electrons, and the two across it 1.42 each on average; N2's p orbital along the axis of Vzz holds 1.46 electrons, and the two across it 1.42 each on average. These counts move charge from anions to cations, so they compare only between sites with like neighbours, and to about 0.03 electron. In our tests an imbalance of under 0.2 electron followed the gradient poorly.", "Where the asymmetry is near 1, Vzz's sign and axis say little.", "The remaining notes are on the crystal's structure and ground state.", "The crystal lies 84 meV per atom above another structure of this formula, one from the Materials Project in space group P1."]}, "run_times": {"this_property": ["r²SCAN single point with electric field gradients (10 atoms, 300 k-points): 39 s on 4 vCPUs (Intel Xeon).", "r²SCAN single point (10 atoms, 300 k-points): 18 s on 4 vCPUs (Intel Xeon).", "Together these used 3.8 vCPU-minutes."]}}